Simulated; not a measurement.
{"formula": "BaMg2S3", "space_group": "Immm", "property": "elastic stiffness", "method": {"name": "r²SCAN, from the stresses under strains of about 1% with the atoms relaxed, at 0 K", "program": "dft", "known_error": "In our tests of r²SCAN on semiconductors and insulators without moments, the bulk modulus was typically 6% from the measured one (167 crystals), and the shear modulus 4%, mostly too high (57)."}, "notes": ["The constants are the independent ones, in Voigt's notation, with x along a and y in the plane of a and b.", "The first three moduli are a polycrystal's, as Hill's means of Reuss's and Voigt's bounds, and they give the sound speeds and the Debye temperature. The hydrostatic bulk modulus is a single crystal's, in the limit of zero pressure. The minimum conductivity is Cahill's estimate of what vibrations alone would carry in the same solid fully disordered, at high temperature, and isn't the crystal's.", "An elastically stable crystal can still have unstable vibrations.", "The remaining notes are on the crystal's structure and ground state.", "The gap in r²SCAN is typically 20 to 30% too narrow, by our tests."], "structure": {"cell": {"a": 4.102, "b": 5.214, "c": 12.988}, "sites": [["Ba", "2a", 0, 0, 0], ["Mg", "4i", 0, 0, 0.3098], ["S", "2c", 0.5, 0.5, 0], ["S", "4j", 0.5, 0, 0.1996]], "relaxed_in": "r²SCAN", "starting_structure": "a calculated one from the Alexandria database"}, "values": {"bulk_modulus_GPa": 58.5, "shear_modulus_GPa": 33.1, "young_modulus_GPa": 83.5, "poisson_ratio": 0.26, "elastically_stable": true, "elastic_constants_GPa": {"C11": 89.7, "C12": 33.2, "C13": 36.9, "C22": 108, "C23": 38.9, "C33": 115, "C44": 40.2, "C55": 23.0, "C66": 37.9}, "density_g_per_cm3": 3.37, "hydrostatic_bulk_modulus_GPa": 58.1, "bulk_modulus_bounds_GPa": [58.1, 58.9], "shear_modulus_bounds_GPa": [32.4, 33.8], "universal_anisotropy_index": 0.23, "bulk_over_shear_modulus": 1.77, "young_moduli_along_x_y_z_GPa": [73.3, 89.1, 92.8], "linear_compressibilities_along_x_y_z_per_TPa": [7.28, 5.39, 4.55], "longitudinal_sound_speed_km_per_s": 5.51, "transverse_sound_speed_km_per_s": 3.13, "mean_sound_speed_km_per_s": 3.48, "debye_temperature_K": 364, "minimum_lattice_thermal_conductivity_W_per_m_K": 0.81}, "ground_state": {"method": "r²SCAN", "program": "dft", "energy_above_hull_meV_per_atom": 23, "magnetic_order": "none"}, "run_times": {"this_property": ["r²SCAN relaxation in a fixed cell for the elastic constants, 6 runs (6 atoms, 144 k-points): from 15 s to 19 s (both of those: 3 steps) on 4 vCPUs (AMD EPYC), summing to 1.7 min."]}}